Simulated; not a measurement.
{"formula": "MoC", "space_group": "P6_3/mmc", "property": "formation and cohesive energy", "units": {"formation energy": "eV per atom", "cohesive energy": "eV per atom"}, "notes": ["These energies are for 0 K, without zero-point motion, and without spin–orbit coupling unless their method names it.", "The starting structure is a calculated one from the Materials Project, with 8 atoms in the primitive cell.", "A method without structure_from relaxed the crystal itself. Its time sums all of its runs on this crystal, with any search of magnetic orders. A method with structure_from starts from that ground state, whose runs its time leaves out, and so does one with relaxed_again_from, which then relaxes the crystal by its own method. Runs on elements and free atoms, which many crystals share, are mostly left out too. Machines differ, so like runs' times can differ severalfold. K-points are counted before symmetry."], "calculated": {"the local density approximation": [{"method": "LDA", "program": "our DFT code", "notes": ["Its PAW files were made for PBE, and in tests two programs' LDA formation energies typically differed by 0.01 eV per atom, and by 0.02 in oxides."], "values": {"formation energy": -0.01}, "vCPU_hours": 0.068, "longest_run": "Our DFT code, LDA relaxation (8 atoms, 576 k-points, 10 steps): 7 s on 4 vCPUs (AMD EPYC)"}], "GGAs": [{"method": "BLYP", "program": "our DFT code", "values": {"formation energy": 0.166}, "vCPU_hours": 0.11, "longest_run": "Our DFT code, BLYP single point (16 atoms, 288 k-points, spin-polarised, light settings): 9 s on 4 vCPUs (AMD EPYC)"}, {"method": "PBE", "program": "our DFT code", "values": {"formation energy": 0.085}, "vCPU_hours": 0.068, "longest_run": "Our DFT code, PBE relaxation (8 atoms, 1,280 k-points, 6 steps): 7 s on 4 vCPUs (AMD EPYC)"}, {"method": "PBEsol", "program": "our DFT code", "values": {"formation energy": 0.003}, "vCPU_hours": 0.061, "longest_run": "Our DFT code, PBEsol relaxation (8 atoms, 1,445 k-points, 6 steps): 7 s on 4 vCPUs (AMD EPYC)"}, {"method": "revPBE", "program": "our DFT code", "values": {"formation energy": 0.114}, "vCPU_hours": 0.11, "longest_run": "Our DFT code, revPBE single point (16 atoms, 288 k-points, spin-polarised, light settings): 9 s on 4 vCPUs (AMD EPYC)"}, {"method": "RPBE", "program": "our DFT code", "values": {"formation energy": 0.123}, "vCPU_hours": 0.11, "longest_run": "Our DFT code, RPBE single point (16 atoms, 288 k-points, spin-polarised, light settings): 9 s on 4 vCPUs (AMD EPYC)"}], "GGAs with dispersion forces": [{"method": "BEEF-vdW", "program": "VASP 6.6.1", "values": {"formation energy": 0.112}}, {"method": "optB86b-vdW", "program": "VASP 6.6.1", "values": {"formation energy": 0.004}}, {"method": "optB88-vdW", "program": "VASP 6.6.1", "values": {"formation energy": 0.034}}, {"method": "PBE+D3", "program": "our DFT code", "values": {"formation energy": 0.051}, "vCPU_hours": 0.066, "longest_run": "Our DFT code, PBE+D3 relaxation (8 atoms, 1,445 k-points, 6 steps): 8 s on 4 vCPUs (AMD EPYC)"}, {"method": "rev-vdW-DF2", "program": "VASP 6.6.1", "values": {"formation energy": 0.011}}, {"method": "revPBE+D3", "program": "our DFT code", "values": {"formation energy": 0.036}, "vCPU_hours": 0.063, "longest_run": "Our DFT code, revPBE+D3 relaxation (8 atoms, 576 k-points, 8 steps): 7 s on 4 vCPUs (AMD EPYC)"}, {"method": "rVV10", "program": "VASP 6.6.1", "values": {"formation energy": 0.165}}, {"method": "vdW-DF-cx", "program": "VASP 6.6.1", "values": {"formation energy": -0.026}}, {"method": "vdW-DF2", "program": "VASP 6.6.1", "values": {"formation energy": 0.224}}, {"method": "vdW-DF3-opt2", "program": "VASP 6.6.1", "values": {"formation energy": 0.005}}], "meta-GGAs": [{"method": "LAK", "program": "VASP 6.6.1", "values": {"formation energy": 0.176}}, {"method": "MS2", "program": "VASP 6.6.1", "values": {"formation energy": 0.149}}, {"method": "OFR2", "program": "VASP 6.6.1", "notes": ["In our tests this functional took one or more elements, which it isn't run on, to energies that seem too low by over 0.1 eV per atom. A compound could do the same."], "values": {"formation energy": -0.014}}, {"method": "revTPSS", "program": "VASP 6.6.1", "notes": ["In our tests this functional took one or more elements, which it isn't run on, to energies that seem too low by over 0.1 eV per atom. A compound could do the same."], "values": {"formation energy": 0.003}}, {"method": "r²SCAN", "program": "our DFT code", "values": {"formation energy": 0.072, "cohesive energy": 6.55}, "vCPU_hours": 0.19, "longest_run": "Our DFT code, r²SCAN relaxation (8 atoms, 576 k-points, 10 steps): 9 s on 4 vCPUs (AMD EPYC)"}, {"method": "r²SCAN", "program": "VASP 6.6.1", "values": {"formation energy": 0.069, "cohesive energy": 6.54}}, {"method": "r²SCAN+D3", "program": "our DFT code", "values": {"formation energy": 0.059}, "vCPU_hours": 0.23, "longest_run": "Our DFT code, r²SCAN+D3 relaxation (8 atoms, 1,280 k-points, 6 steps): 17 s on 16 vCPUs (AMD EPYC)"}, {"method": "r²SCAN+D4", "program": "our DFT code", "values": {"formation energy": 0.041}, "vCPU_hours": 0.24, "longest_run": "Our DFT code, r²SCAN+D4 single point (16 atoms, 288 k-points, spin-polarised, light settings): 21 s on 16 vCPUs (AMD EPYC)"}, {"method": "r²SCAN+rVV10", "program": "our DFT code", "values": {"formation energy": 0.045, "cohesive energy": 6.81}, "vCPU_hours": 0.35, "longest_run": "Our DFT code, r²SCAN+rVV10 relaxation (8 atoms, 576 k-points, 9 steps): 25 s on 16 vCPUs (AMD EPYC)"}, {"method": "SCAN", "program": "VASP 6.6.1", "values": {"formation energy": 0.131}}], "hybrid functionals": [{"method": "B3LYP", "program": "our DFT code", "values": {"formation energy": 0.211}, "vCPU_hours": 1.5, "longest_run": "Our DFT code, B3LYP single point (8 atoms, 192 k-points, spin-polarised): 1.9 min on 16 vCPUs (Intel Xeon)"}, {"method": "HSE06", "program": "our DFT code", "values": {"formation energy": 0.12}, "vCPU_hours": 0.9, "longest_run": "Our DFT code, HSE06 relaxation (8 atoms, 192 k-points, 5 steps): 71 s on 16 vCPUs (Intel Xeon)"}, {"method": "HSE06+D3", "program": "our DFT code", "values": {"formation energy": 0.099}, "vCPU_hours": 1.1, "longest_run": "Our DFT code, HSE06+D3 relaxation (8 atoms, 192 k-points, 7 steps): 78 s on 16 vCPUs (Intel Xeon)"}, {"method": "HSEsol", "program": "our DFT code", "values": {"formation energy": 0.071}, "vCPU_hours": 2.0, "longest_run": "Our DFT code, HSEsol relaxation (8 atoms, 192 k-points, 6 steps): 2.9 min on 16 vCPUs (AMD EPYC)"}, {"method": "PBE0", "program": "our DFT code", "values": {"formation energy": 0.139}, "vCPU_hours": 1.3, "longest_run": "Our DFT code, PBE0 single point (8 atoms, 192 k-points, spin-polarised): 71 s on 16 vCPUs (AMD EPYC)"}, {"method": "r²SCAN0", "program": "our DFT code", "values": {"formation energy": 0.157}, "vCPU_hours": 2.6, "longest_run": "Our DFT code, r²SCAN0 single point (8 atoms, 192 k-points, spin-polarised): 4.7 min on 16 vCPUs (Intel Xeon)"}, {"method": "r²SCANh", "program": "our DFT code", "values": {"formation energy": 0.104}, "vCPU_hours": 1.8, "longest_run": "Our DFT code, r²SCANh single point (8 atoms, 192 k-points, spin-polarised): 2.3 min on 16 vCPUs (AMD EPYC)"}]}, "without_a_value": [{"methods": ["AM05 in VASP"], "why": "It ran, and gave no value of this that we count. Its report says: Elemental C couldn't be calculated in AM05, so there is no formation energy."}, {"methods": ["PBE+U in our DFT code"], "why": "Our set-up doesn't run it: PBE+U's Hubbard U and elements' energies were fitted to oxides, and don't hold in an alloy."}]}